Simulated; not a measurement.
{"formula": "Y6IrCu5", "space_group": "Cmmm", "property": "plasma frequency and Fermi velocity", "method": {"name": "r²SCAN", "program": "The DFT code and BoltzTraP2 26.3.1", "known_error": "In our tests on 28 metals, its plasma frequencies missed the measured ones by 13% in the median and were mostly too high, most of all in the magnets Fe and FeSn, at 1.7 and 2.6 times the measured."}, "notes": ["BoltzTraP2 interpolated the bands from 6942 irreducible k-points. The sums over the Fermi surface are at 300 K, without spin–orbit coupling. The plasma frequency is Drude's, unscreened. All electrons are taken to have one mean free path λ, which isn't calculated. Correlations that make electrons heavier are left out."], "values": {"plasma_frequency_eV": 4.17, "rms_fermi_velocity_1e5_m_per_s": 4.61, "resistivity_times_mean_free_path_1e-16_ohm_m2": 13.9, "lowest_plasma_frequency_eV": 4.07, "highest_plasma_frequency_eV": 4.23, "resistivity_times_mean_free_path_along_best_axis_1e-16_ohm_m2": 13.5, "resistivity_times_mean_free_path_along_worst_axis_1e-16_ohm_m2": 14.6}, "structure": {"cell": {"a": 4.88, "b": 14.674, "c": 6.914}, "sites": [["Y", "4k", 0, 0, 0.2445], ["Y", "8n", 0, 0.3357, 0.2479], ["Ir", "2b", 0.5, 0, 0], ["Cu", "2c", 0.5, 0, 0.5], ["Cu", "4i", 0, 0.1706, 0], ["Cu", "4j", 0, 0.1635, 0.5]], "relaxed_in": "r²SCAN", "starting_structure": "a calculated one from the Alexandria database"}, "ground_state": {"method": "r²SCAN", "program": "dft", "energy_above_hull_meV_per_atom": 21, "magnetic_order": "none"}, "notes_on_the_results": {"notes": ["The plasma frequency is 4.23 eV along a, 4.22 along c and 4.07 along b, with a root mean square of 4.17. On their own k-mesh, these sums have 0.65 states per eV and atom at the Fermi level.", "The resistivity times λ is 13.5 × 10⁻¹⁶ Ω m² along a, 13.6 along c and 14.6 along b, with a harmonic mean of 13.9."]}, "run_times": {"this_property": ["r²SCAN single point with band energies, 21 runs (12 atoms, 200 k-points): from 10 s (bands at 70 k-points) to 38 s (bands at 868 k-points) on 16 vCPUs (AMD EPYC), summing to 9.4 min.", "BoltzTraP2, band interpolation and Boltzmann transport, 5 runs (12 atoms, 9 bands): from 5 s (70 irreducible k-points) to 52 s (2,498 irreducible k-points) on 4 vCPUs (AMD EPYC), summing to 82 s.", "BoltzTraP2, band interpolation and Boltzmann transport (12 atoms, 9 bands, 6,942 irreducible k-points): 3.4 min on 32 vCPUs (AMD EPYC).", "Together these used 4.4 vCPU-hours."]}}